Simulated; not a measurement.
{"series": "Responses to fields and strains: ZrO2 with 2n Sc on cation sites and n anion vacancies, in a cell of 32 formula units, as a (001) film at -2% strain", "what_changes": "the number n", "about": "These values are gathered from the members' own records, and the series may have further members that aren't given here. A pair of members is compared in the methods that have both. The methods disagree on it if two put it in opposite orders, each by more than any stated margin, and it's otherwise too close to tell if one is within that margin. Signs are counted likewise. A percentage is null where the mean size is within the margin. Agreement between methods doesn't show that they're right.", "quantities": [{"quantity": "the polar phase's static permittivity normal to the film", "methods_and_checks": ["DFT, for one domain at 0 K, from structures that the learned potential PET-MAD proposed. Each functional has its own relaxations. Against measurements, the static permittivity of stress-free cells in r²SCAN+rVV10 had errors of −31 to +145% (8 values) in HfO2 and its alloys and −11 to +27% (6 values) in ZrO2 and its alloys."], "members": [{"member": "n = 0 (Zr32O64)", "r²SCAN+rVV10": 25.7, "r²SCAN": 26.4, "PBEsol": 26.4, "LDA": 24.9}, {"member": "n = 1 (Zr30Sc2O63)", "r²SCAN+rVV10": 26.9, "r²SCAN": 27.4, "PBEsol": 27.8, "LDA": 27.0}, {"member": "n = 2 (Zr28Sc4O62)", "note": "In every method the polar cell lies 28 to 31% of the way from the pure phase to the tetragonal phase, so its piezoelectric constants can be far from an undistorted one's. The polar phase's ions don't respond linearly to fields of ±1 MV/cm in r²SCAN+rVV10, so its linear values may hold only for much smaller ones.", "r²SCAN+rVV10": 60.3, "r²SCAN": 47.9, "PBEsol": 60.7}], "agreement": {"margin": 0.5, "all methods": {"on_each_member's_sign": {"agree": 3, "disagree": 0}, "on_each_pair's_order": {"agree": 3, "disagree": 0}}, "r²SCAN against r²SCAN+rVV10": {"on_each_member's_sign": {"agree": 3, "disagree": 0}, "on_each_pair's_order": {"agree": 3, "disagree": 0}, "mean_difference": -3.73, "mean_absolute_difference_as_percent_of_the_mean_size": 12.0, "mean_absolute_difference_in_changes_between_members_as_percent_of_their_mean_size": 37.9}, "PBEsol against r²SCAN+rVV10": {"on_each_member's_sign": {"agree": 3, "disagree": 0}, "on_each_pair's_order": {"agree": 3, "disagree": 0}, "mean_difference": 0.667, "mean_absolute_difference_as_percent_of_the_mean_size": 1.8, "mean_absolute_difference_in_changes_between_members_as_percent_of_their_mean_size": 1.4}, "LDA against r²SCAN+rVV10": {"on_each_member's_sign": {"agree": 2, "disagree": 0}, "on_each_pair's_order": {"agree": 1, "disagree": 0}, "mean_difference": -0.35, "mean_absolute_difference_as_percent_of_the_mean_size": 1.7, "mean_absolute_difference_in_changes_between_members_as_percent_of_their_mean_size": 75.0}}}, {"quantity": "the polar phase's e33, in C/m²", "methods_and_checks": ["DFT, for one domain at 0 K, from structures that the learned potential PET-MAD proposed. Each functional has its own relaxations. Signs are for an axis along the polarisation, as counted from the fluorite structure. This quantity wasn't checked against measurements in HfO2 or ZrO2."], "members": [{"member": "n = 0 (Zr32O64)", "r²SCAN+rVV10": -0.98, "r²SCAN": -0.76, "PBEsol": -0.9, "LDA": -1.19}, {"member": "n = 1 (Zr30Sc2O63)", "r²SCAN+rVV10": -0.76, "r²SCAN": -0.55, "PBEsol": -0.7, "LDA": -0.95}, {"member": "n = 2 (Zr28Sc4O62)", "note": "In every method the polar cell lies 28 to 31% of the way from the pure phase to the tetragonal phase, so its piezoelectric constants can be far from an undistorted one's. The polar phase's ions don't respond linearly to fields of ±1 MV/cm in r²SCAN+rVV10, so its linear values may hold only for much smaller ones.", "r²SCAN": 1.6, "PBEsol": 1.98}]}, {"quantity": "the polar phase's d33 with its plane clamped, in pm/V", "methods_and_checks": ["DFT, for one domain at 0 K, from structures that the learned potential PET-MAD proposed. Each functional has its own relaxations. Signs are for an axis along the polarisation, as counted from the fluorite structure. This quantity wasn't checked against measurements in HfO2 or ZrO2."], "members": [{"member": "n = 0 (Zr32O64)", "r²SCAN+rVV10": -2.43, "r²SCAN": -1.87, "PBEsol": -2.28, "LDA": -2.91}, {"member": "n = 1 (Zr30Sc2O63)", "r²SCAN+rVV10": -1.85, "r²SCAN": -1.32, "PBEsol": -1.75, "LDA": -2.28}, {"member": "n = 2 (Zr28Sc4O62)", "note": "In every method the polar cell lies 28 to 31% of the way from the pure phase to the tetragonal phase, so its piezoelectric constants can be far from an undistorted one's. The polar phase's ions don't respond linearly to fields of ±1 MV/cm in r²SCAN+rVV10, so its linear values may hold only for much smaller ones.", "r²SCAN": 3.91, "PBEsol": 6.06}]}, {"quantity": "the tetragonal phase's static permittivity normal to the film, with its fourfold axis in the film's plane", "methods_and_checks": ["DFT, for one domain at 0 K, from structures that the learned potential PET-MAD proposed. Each functional has its own relaxations. Against measurements, the static permittivity of stress-free cells in r²SCAN+rVV10 had errors of −31 to +145% (8 values) in HfO2 and its alloys and −11 to +27% (6 values) in ZrO2 and its alloys."], "members": [{"member": "n = 0 (Zr32O64)", "r²SCAN+rVV10": 52.7, "r²SCAN": 59.8, "PBEsol": 56.1, "LDA": 45.2}, {"member": "n = 1 (Zr30Sc2O63)", "r²SCAN+rVV10": 47.5, "r²SCAN": 53.7, "PBEsol": 51.4, "LDA": 41.8}], "agreement": {"margin": 0.5, "all methods": {"on_each_member's_sign": {"agree": 2, "disagree": 0}, "on_each_pair's_order": {"agree": 1, "disagree": 0}}, "r²SCAN against r²SCAN+rVV10": {"on_each_member's_sign": {"agree": 2, "disagree": 0}, "on_each_pair's_order": {"agree": 1, "disagree": 0}, "mean_difference": 6.65, "mean_absolute_difference_as_percent_of_the_mean_size": 13.3, "mean_absolute_difference_in_changes_between_members_as_percent_of_their_mean_size": 17.3}, "PBEsol against r²SCAN+rVV10": {"on_each_member's_sign": {"agree": 2, "disagree": 0}, "on_each_pair's_order": {"agree": 1, "disagree": 0}, "mean_difference": 3.65, "mean_absolute_difference_as_percent_of_the_mean_size": 7.3, "mean_absolute_difference_in_changes_between_members_as_percent_of_their_mean_size": 9.6}, "LDA against r²SCAN+rVV10": {"on_each_member's_sign": {"agree": 2, "disagree": 0}, "on_each_pair's_order": {"agree": 1, "disagree": 0}, "mean_difference": -6.6, "mean_absolute_difference_as_percent_of_the_mean_size": 13.2, "mean_absolute_difference_in_changes_between_members_as_percent_of_their_mean_size": 34.6}}}, {"quantity": "the monoclinic phase's static permittivity normal to the film, with its long axis (when stress-free) along the film's normal and its twofold axis in the film's plane", "methods_and_checks": ["DFT, for one domain at 0 K, from structures that the learned potential PET-MAD proposed. Each functional has its own relaxations. Against measurements, the static permittivity of stress-free cells in r²SCAN+rVV10 had errors of −31 to +145% (8 values) in HfO2 and its alloys and −11 to +27% (6 values) in ZrO2 and its alloys."], "members": [{"member": "n = 0 (Zr32O64)", "r²SCAN+rVV10": 16.0, "r²SCAN": 16.2, "PBEsol": 16.4, "LDA": 15.6}, {"member": "n = 1 (Zr30Sc2O63)", "r²SCAN+rVV10": 16.0, "r²SCAN": 16.2, "PBEsol": 16.5, "LDA": 15.7}, {"member": "n = 2 (Zr28Sc4O62)", "r²SCAN+rVV10": 16.1, "r²SCAN": 16.3, "PBEsol": 16.7, "LDA": 15.8}], "agreement": {"margin": 0.2, "all methods": {"on_each_member's_sign": {"agree": 3, "disagree": 0}, "on_each_pair's_order": {"agree": 0, "disagree": 0, "too_close_to_tell": 3}}, "r²SCAN against r²SCAN+rVV10": {"on_each_member's_sign": {"agree": 3, "disagree": 0}, "on_each_pair's_order": {"agree": 0, "disagree": 0, "too_close_to_tell": 3}, "mean_difference": 0.2, "mean_absolute_difference_as_percent_of_the_mean_size": 1.2, "mean_absolute_difference_in_changes_between_members_as_percent_of_their_mean_size": null}, "PBEsol against r²SCAN+rVV10": {"on_each_member's_sign": {"agree": 3, "disagree": 0}, "on_each_pair's_order": {"agree": 0, "disagree": 0, "too_close_to_tell": 3}, "mean_difference": 0.5, "mean_absolute_difference_as_percent_of_the_mean_size": 3.1, "mean_absolute_difference_in_changes_between_members_as_percent_of_their_mean_size": null}, "LDA against r²SCAN+rVV10": {"on_each_member's_sign": {"agree": 3, "disagree": 0}, "on_each_pair's_order": {"agree": 0, "disagree": 0, "too_close_to_tell": 3}, "mean_difference": -0.333, "mean_absolute_difference_as_percent_of_the_mean_size": 2.1, "mean_absolute_difference_in_changes_between_members_as_percent_of_their_mean_size": null}}}]}